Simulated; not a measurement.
{"formula": "HgIn2S4", "space_group": "Fd-3m", "property": "relaxed structure and ground state", "method": {"name": "r²SCAN+D4", "program": "dft", "in_general": "The crystal is relaxed with density functional theory in a plane-wave PAW code, using r²SCAN+D4, with spin. That is r²SCAN, a meta-GGA functional, with the D4 correction for dispersion forces. DFT starts from a learned potential's guess (PET-MAD or PET-OMat) where that lies near the starting structure, and from the starting structure too where the guess goes far. A few collinear magnetic orders are tried wherever a moment survives, and the relaxation keeps the starting symmetry unless such an order lowers it. All this is at 0 K, for perfectly ordered crystals, without zero-point energy, spin–orbit coupling or a Hubbard U. D4 adds an attraction between pairs of atoms, whose strength goes by their elements, their numbers of neighbours and their estimated charges, and a term for triples. For many elements the pairs' strength can change abruptly with the number of neighbours, which put steps of up to 40 meV per atom in the energies of their measured crystals as we scaled the cells. Such steps turned up with Be, Na, Mg, K, Ca, Cr, Mn, Fe, Co, Ni, Rb, Sr, Tc, Ru, Pd, In, Sn, Cs, Ba, Eu, Re, Os, Tl and Pb, though seldom with some of them. Smaller ones, of up to about 7 meV per atom, also turned up with some of the other elements, most often Mo and W."}, "notes": ["The dispersion term of r²SCAN+D4 can change abruptly with an atom's number of neighbours. As we scaled measured crystals' cells, this put steps of up to 8 meV per atom in the energies of some with In. We didn't check this crystal or its elements' references for such a step. One could make its cell and energy wrong."], "values": {"volume_Å3_per_atom": 23.13, "density_g_per_cm3": 5.73, "formation_energy_eV_per_atom": -0.659, "band_gap_eV": 0.99, "least_direct_gap_eV": 1.26, "magnetic_order": "none"}, "structure": {"origin_choice": 2, "cell": {"a": 10.901}, "sites": [["Hg", "8a", 0.125, 0.125, 0.125], ["In", "16d", 0.5, 0.5, 0.5], ["S", "32e", 0.2599, 0.2599, 0.2599]], "relaxed_in": "r²SCAN+D4", "starting_structure": "a measured one from the Crystallography Open Database", "before_relaxation": {"space_group": "Fd-3m", "origin_choice": 2, "cell": {"a": 10.812}, "sites": [["Hg", "8a", 0.125, 0.125, 0.125], ["In", "16d", 0.5, 0.5, 0.5], ["S", "32e", 0.263, 0.263, 0.263]]}}, "measured": ["Measured at an unlisted temperature: a = 10.812 Å (Hahn and Klingler, Zeitschrift für anorganische und allgemeine Chemie, 1950; COD 9012324). The relaxed volume is 2.5% larger. In the measured cell, the relaxed fractional coordinates put every atom within 0.06 Å of its measured place."], "notes_on_the_results": {"notes": ["Relaxed HgIn₂S₄: space group Fd-3m, 14 atoms in the primitive cell, 23.13 Å³ per atom, 5.73 g/cm³", "Neighbours: Hg has 4 S at 2.55 Å [HgS₄ tetrahedron]. In has 6 S at 2.62 Å [InS₆ octahedron, angles 85 to 95°]. S has 1 Hg at 2.55 Å and 3 In at 2.62 Å. The shortest In–In distance is 3.85 Å.", "Formation energy: −0.659 eV per atom, from solid Hg (space group R-3m), fcc In (space group Fm-3m, not its usual form) and orthorhombic S₈ (space group Fddd).", "Magnetism: no moments survive from a start with parallel spins.", "Band gap (r²SCAN+D4): 0.99 eV, indirect, from a point near k = (0.59, 0.59, 0) to Γ. The least direct gap is 1.26 eV, at Γ. Here k is in the reciprocal axes of the conventional cell."]}, "run_times": {"this_calculation": ["r²SCAN+D4 single point, 3 runs (14 atoms): from 10 s (5×5×5 k-mesh) to 11 s (128 k-points) on 4 vCPUs (Intel Xeon), summing to 32 s.", "r²SCAN+D4 relaxation (14 atoms, 4×4×4 k-mesh, 4 steps): 14 s on 4 vCPUs (Intel Xeon).", "r²SCAN+D4 single point with band energies, 3 runs (14 atoms, 3×3×3 k-mesh): from 9 s (bands at 11 k-points) to 14 s (bands at 21 k-points) on 4 vCPUs (Intel Xeon), summing to 33 s.", "Together these used 5.3 vCPU-minutes."]}}